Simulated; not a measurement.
{"formula": "GaGeAsSe", "space_group": "P3m1", "property": "effective masses", "method": {"name": "r²SCAN+rVV10 without spin–orbit coupling or phonons, as the bare bands' conductivity masses, averaged over each edge's carriers at 300 K", "program": "The DFT code and BoltzTraP2 26.3.1", "known_error": "In our tests against HSE06 with spin–orbit coupling, r²SCAN's mean masses were 8% off for the electrons of 12 semiconductors and 13% off for the holes of nine, which were mostly too light."}, "notes": ["A carrier's mass is the harmonic mean over directions.", "The distance to the next band is the least at one k-point, among the states within 0.1 eV of the edge."], "caution": "Some of these results are doubtful; see the notes after them.", "structure": {"cell": {"a": 3.777, "c": 7.911}, "sites": [["Ga", "1a", 0, 0, 0], ["Ge", "1a", 0, 0, 0.3064], ["As", "1b", "1/3", "2/3", 0.4479], ["Se", "1c", "2/3", "1/3", 0.857]], "relaxed_in": "r²SCAN+rVV10", "starting_structure": "a calculated one from the Alexandria database"}, "values": {"electron_mass_mₑ": 0.26, "electron_masses_by_direction_mₑ": {"in the ab plane": 0.24, "along c": 0.3}, "electron_density_of_states_mass_mₑ": 0.79, "effective_density_of_conduction_states_at_300_K_per_cm3": 1.8e+19, "conduction_bottom_at": "M", "distance_to_the_next_conduction_band_eV": 0.76, "hole_mass_mₑ": 0.29, "hole_masses_by_direction_mₑ": {"in the ab plane": 1.2, "along c": 0.11}, "hole_density_of_states_mass_mₑ": 0.77, "effective_density_of_valence_states_at_300_K_per_cm3": 1.7e+19, "valence_top_at": "A", "distance_to_the_next_valence_band_eV": 0.89}, "ground_state": {"method": "r²SCAN+rVV10", "program": "dft", "energy_above_hull_meV_per_atom": 29, "magnetic_order": "none"}, "notes_on_the_results": {"notes": ["HSE06 puts the conduction bottom at A, so the electrons' masses may differ from these.", "The remaining notes are on the crystal's structure and ground state.", "At its size, the gap in r²SCAN+rVV10 is typically 20 to 40% too narrow, by our tests, and can be under half the real one."]}, "run_times": {"this_property": ["r²SCAN+rVV10 single point with band energies, 7 runs (4 atoms, 243 k-points): from 7 s (bands at 1 k-point) to 17 s (bands at 320 k-points) on 4 vCPUs (AMD EPYC), summing to 96 s.", "BoltzTraP2, band interpolation and Boltzmann transport (4 atoms, 2 bands, 693 irreducible k-points): 36 s on 4 vCPUs (Intel Xeon).", "Together these used 8.8 vCPU-minutes."]}}